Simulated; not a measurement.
{"title": "Later ligand exchange, on hydroxylated rutile SnO₂(110), with 4.7 terminal OH and 4.7 bridging OH per nm²: first ZnEt₂ binds at O–H and loses Et as C₂H₆; and in this step the grafted group loses Et as C₂H₆ to another O–H", "sort": "later ligand exchange", "process": "Steps of this sort occur in a precursor's half-cycle of atomic layer deposition. These molecules and this surface are one of many combinations that were calculated for comparison, and need not be a working process.", "equation": "O–H* + O–ZnEt* → (O)₂Zn* + C₂H₆", "notation": "A star marks what is bound to the surface. The atoms before a grafted atom count the surface's hydrogens that its ligands have taken, and it may be bonded to more. Et is ethyl.", "surface": "hydroxylated rutile SnO₂(110), with 4.7 terminal OH and 4.7 bridging OH per nm², carrying the product of O–H* + ZnEt₂ → O–ZnEt* + C₂H₆. Its Zn atom is bonded to one O and one OH of the face's own", "molecules": ["ZnEt₂, diethylzinc (DEZ)", "C₂H₆, ethane"], "series": [{"series": "on several surfaces: first ZnEt₂ binds at X–H and loses Et as C₂H₆; and in this step the grafted group loses Et as C₂H₆ to another X–H", "what_changes": "the surface", "here": "hydroxylated rutile SnO₂(110), with 4.7 terminal OH and 4.7 bridging OH per nm²"}, {"series": "on hydroxylated rutile SnO₂(110), with 4.7 terminal OH and 4.7 bridging OH per nm²: ZnEt₂ loses one Et after another, the first as it arrives from the gas", "what_changes": "the number of ligands already lost", "here": 1}], "method": {"slab": "The slab was cut from the bulk crystal, with 4 trilayers, of which the lowest 2 are held. Water was split on it, at places that were sought with the learned potential PET-MAD and ranked in r²SCAN+rVV10. Its back has the same ending, which is held too. The cell has r²SCAN+rVV10's own lattice constants. Binding on this face changes with the number of layers. On the bare slab, split water is bound about 0.1 eV (6%) more weakly than with five or six. For this record DFT relaxed all but the 90 held atoms of the slab's 187 (Sn₄₈ZnC₂H₂₈O₁₀₈), in a periodic cell of 11.71 by 11.71 Å at 70° (1.29 nm²) that is 30 Å high.", "dft": "Plane-wave PAW DFT in our DFT code, with a cutoff of 540 eV (around which the plane waves fade out), the Γ point alone, Gaussian smearing of 0.01 eV and a dipole correction. Each gas is one molecule in a box, at the same cutoff. Structures were converged on r²SCAN+rVV10's own forces, to 0.03 eV/Å unless a doubt says otherwise, by our optimiser, in which a learned potential only chooses the next point. Each energy is then a single point with a search for lower electronic states, magnetic ones included. The values in HSE06-D3(BJ), rev-vdW-DF2 and RPBE are such single points on r²SCAN+rVV10's structures, and not those methods' own minima or saddles. RPBE has no dispersion term, so can put a state that dispersion binds, as it does a large adsorbed molecule, far too high. The values on a finer k-mesh are single points on the same structures. VASP 6.6.1 repeated r²SCAN+rVV10's single points, with its own PAW datasets and a cutoff of 600 eV.", "search": "Paths were searched with the potential PET-MAD (PET-MAD-S 1.6, learned from r²SCAN without spin), with D3(BJ) added. From 10 choices of reacting atoms it relaxed 221 poses with the bonds half made, tried to climb from 32 of them to saddles, and drove the bonds from 20 other starts, and found 43 paths, repeats included. The choices were of these sorts: at an OH bonded to one Sn and one Zn, with that group's own hydrogen; at an OH bonded to one Sn, with that group's own hydrogen; at an OH bonded to two Sn, with that group's own hydrogen; at an OH bonded to two Sn, with the proton of a neighbour, an OH bonded to one Sn; at an OH bonded to one Sn and one Zn, with the proton of a neighbour, an OH bonded to one Sn; at an OH bonded to one Sn, with the proton of a neighbour, an OH bonded to two Sn. A second learned potential made 179 further searches for saddles. 7 of the lowest paths were then tried in DFT. The record gives one that runs downhill from the gas if there is one, and otherwise the lowest, preferring those without side reactions. Each saddle has a negative curvature in DFT, and was followed down on both sides. A lower path, or another reaction altogether, may exist.", "zero_point_terms": "They are harmonic, from the vibrations of 15 atoms at and around the reacting bonds, with all the others held. Each is for r²SCAN+rVV10's own states, and needn't suit a method whose value is between others.", "warnings": "The optimiser's points go through the program's interface for dynamics, which can warn of a trajectory's energy whenever the search jumps to an unrelated structure. A real change of electronic state at a given structure shows against its single point, and is then listed as a doubt."}, "known_errors": ["This sort of step missed our check against measurements. Against 4 measured apparent activation energies, of silanes with silica's OH and of water with Al–CH₃, with zero-point terms added, r²SCAN+rVV10 was off by 0.27 eV on average (31% of their mean size), and too low in 2. On the same structures the error was 0.26 eV (30%) in HSE06-D3(BJ), 0.28 eV (33%) in rev-vdW-DF2, 0.48 eV (56%) in RPBE. Of 5 differences over 0.3 eV between those cases, r²SCAN+rVV10 had the right sign in 3, and was off by 0.45 eV (55%) on average. One reference was measured in supercritical CO₂, and one is our slope through two measured rates. No barrier of a metal precursor, or on a nitride, was checked. As a rough test of energies, one molecule's ligand exchanges in r²SCAN+rVV10 released this share of a whole cycle's measured heat, which includes the film's condensation: 72% for Al₂O₃.", "In 97 random steps of this kind, searched with one potential, a second search with twice the tries found a path more than 0.1 eV lower, or one with no barrier, in 16, where barriers averaged 0.9 eV. Three slower ones hadn't ended, and neither search can find a mechanism that wasn't among its routes.", "On our structures, mostly of non-metals, VASP's single points repeated 133 of r²SCAN+rVV10's barriers to 0.008 eV on average (1% of their mean size), and 159 reaction energies to 0.012 eV (1%). A finer k-mesh moved such values by under 0.01 eV on average (under 1%), and by 0.17 eV at most.", "Energies are electronic ones, extrapolated to no smearing, with no zero-point, thermal or entropy terms and no spin–orbit coupling. They hold for this slab and coverage, and the slab's size wasn't varied for this case."], "reacting_bonds": {"site_and_mechanism": "at an OH bonded to two Sn, with that group's own hydrogen", "bonds_to_form": ["H167–C182", "Zn180–O160"], "bonds_to_break": ["O160–H167", "Zn180–C182"]}, "outcome": "One saddle was found on the path.", "values": [{"quantity": "barrier", "definition": "The energy of the saddle less that of the surface before the step.", "eV": {"r²SCAN+rVV10": 0.75, "HSE06-D3(BJ)": 0.83, "rev-vdW-DF2": 0.89, "RPBE": 1.13, "r²SCAN+rVV10 on a finer k-mesh": 0.76, "r²SCAN+rVV10 in VASP": 0.76}, "agreement": "The slab's 3 methods with dispersion span 0.14 eV, or 19% of r²SCAN+rVV10's value.", "zero_point_term_to_add_eV": {"r²SCAN+rVV10": -0.13}}, {"quantity": "reverse barrier", "definition": "The energy of the saddle less that of the path's end.", "eV": {"r²SCAN+rVV10": 0.78, "HSE06-D3(BJ)": 0.77, "rev-vdW-DF2": 0.7, "RPBE": 0.84, "r²SCAN+rVV10 on a finer k-mesh": 0.81, "r²SCAN+rVV10 in VASP": 0.77}, "agreement": "The slab's 3 methods with dispersion span 0.08 eV, or 10% of r²SCAN+rVV10's value.", "zero_point_term_to_add_eV": {"r²SCAN+rVV10": -0.13}}, {"quantity": "reaction energy", "definition": "The energy of the products apart less that of the surface before the step. It's negative where the step releases energy. The surface after was relaxed from this path's end, and may not be in its lowest form.", "eV": {"r²SCAN+rVV10": 0.48, "HSE06-D3(BJ)": 0.52, "rev-vdW-DF2": 0.57, "RPBE": 0.21, "r²SCAN+rVV10 on a finer k-mesh": 0.46, "r²SCAN+rVV10 in VASP": 0.5}, "agreement": "The slab's 3 methods with dispersion agree on the sign, and span 0.09 eV, or 19% of r²SCAN+rVV10's value. RPBE, without dispersion, has the same sign as r²SCAN+rVV10.", "zero_point_term_to_add_eV": {"r²SCAN+rVV10": -0.04}}, {"quantity": "reaction energy before anything leaves", "definition": "The energy of the path's end less that of the surface before the step.", "eV": {"r²SCAN+rVV10": -0.03, "HSE06-D3(BJ)": 0.05, "rev-vdW-DF2": 0.2, "RPBE": 0.29, "r²SCAN+rVV10 on a finer k-mesh": -0.04, "r²SCAN+rVV10 in VASP": -0.01}, "agreement": "The slab's 3 methods with dispersion lie on both sides of zero, and span 0.23 eV.", "zero_point_term_to_add_eV": {"r²SCAN+rVV10": 0.0}}, {"quantity": "desorption energy of what leaves", "definition": "The energy of the products apart less that of the path's end. It includes the surface's relaxation afterwards, and no barrier to it was searched for.", "eV": {"r²SCAN+rVV10": 0.51, "HSE06-D3(BJ)": 0.47, "rev-vdW-DF2": 0.37, "RPBE": -0.08, "r²SCAN+rVV10 on a finer k-mesh": 0.5, "r²SCAN+rVV10 in VASP": 0.52}, "agreement": "The slab's 3 methods with dispersion agree on the sign, and span 0.14 eV, or 27% of r²SCAN+rVV10's value. RPBE, without dispersion, has the opposite sign to r²SCAN+rVV10.", "zero_point_term_to_add_eV": {"r²SCAN+rVV10": -0.03}}], "rate_constants": {"about": "log₁₀ of rates in s⁻¹ over one saddle at one site, by harmonic transition-state theory. Each takes its method's energies, and r²SCAN+rVV10's quantum vibrations of the atoms that the zero-point terms cover, with those under 50 cm⁻¹ raised to that. The spread is that of the methods with dispersion. It isn't the whole error, since tunnelling, other paths, anharmonic motion and the other atoms' entropy are left out. None is given where a barrier is too low for the theory, or from a molecule that the method binds by under 3kT. They haven't been checked against measurements, and aren't rates of growth or etching.", "tables": [{"of": "From the surface before the step over the saddle.", "rates": [{"celsius": 100, "log10_per_second": {"r²SCAN+rVV10": 3.8, "HSE06-D3(BJ)": 2.8, "rev-vdW-DF2": 1.9, "RPBE": -1.4}, "spread_in_decades": 1.9}, {"celsius": 200, "log10_per_second": {"r²SCAN+rVV10": 5.6, "HSE06-D3(BJ)": 4.8, "rev-vdW-DF2": 4.1, "RPBE": 1.5}, "spread_in_decades": 1.5}, {"celsius": 300, "log10_per_second": {"r²SCAN+rVV10": 6.8, "HSE06-D3(BJ)": 6.1, "rev-vdW-DF2": 5.5, "RPBE": 3.4}, "spread_in_decades": 1.3}, {"celsius": 400, "log10_per_second": {"r²SCAN+rVV10": 7.6, "HSE06-D3(BJ)": 7.0, "rev-vdW-DF2": 6.6, "RPBE": 4.7}, "spread_in_decades": 1.0}]}, {"of": "Backwards from the path's end over the saddle. The molecule can desorb instead, so this doesn't rank gases by how readily they react.", "rates": [{"celsius": 100, "log10_per_second": {"r²SCAN+rVV10": 3.2, "HSE06-D3(BJ)": 3.3, "rev-vdW-DF2": 4.4, "RPBE": null}, "spread_in_decades": 1.2}, {"celsius": 200, "log10_per_second": {"r²SCAN+rVV10": 5.0, "HSE06-D3(BJ)": 5.1, "rev-vdW-DF2": 6.0, "RPBE": null}, "spread_in_decades": 1.0}, {"celsius": 300, "log10_per_second": {"r²SCAN+rVV10": 6.3, "HSE06-D3(BJ)": 6.3, "rev-vdW-DF2": 7.0, "RPBE": null}, "spread_in_decades": 0.7}, {"celsius": 400, "log10_per_second": {"r²SCAN+rVV10": 7.1, "HSE06-D3(BJ)": 7.2, "rev-vdW-DF2": 7.8, "RPBE": null}, "spread_in_decades": 0.7}]}]}, "notes": ["A separate search over sites and conformers found no product of this equation alone that lies more than 0.05 eV below this path's."], "states": {"about": "All of these are r²SCAN+rVV10's, unless a key names another method. An atom's number is its place in the cell, and a bonded neighbour is any atom within about 1.3 times the sum of the covalent radii, which at a saddle can be a mere contact. Energies count from the surface before the step, with any arriving gas far away. An imaginary wavenumber is from DFT's curvature along a direction that the optimiser's model gave, so its size is a lower limit. Stiff vibrations are the harmonic ones above 1300 cm⁻¹, of the atoms around the reacting bonds alone. A slab's gap and edges are those of the whole thin slab at its k-points, surface states and underside included, so they aren't the material's own. Where a molecule has no bound empty level, its LUMO is a state of its box. The dipole is the whole cell's, and is positive where its positive end is on top.", "in_order": [{"state": "the surface before the step", "is": "a minimum", "energy_eV": 0.0, "lengths_Å": {"H167–C182": 5.1, "Zn180–O160": 4.08, "O160–H167": 1.0, "Zn180–C182": 1.94}, "bonded_neighbours_Å": {"O160": "H167 1.00, Sn145 2.11, Sn150 2.12", "H167": "O160 1.00", "Zn180": "C182 1.94, O173 1.97, O161 1.97", "C182": "H186 1.09, H187 1.09, C181 1.53, Zn180 1.94"}, "bader_charges_e": {"O160": -1.27, "H167": 0.64, "Zn180": 1.04, "C182": -0.27}, "gap_eV": {"r²SCAN+rVV10": 1.17, "HSE06-D3(BJ)": 1.82}, "band_edges_from_the_vacuum_eV": {"r²SCAN+rVV10": {"highest_filled": -6.2, "lowest_empty": -5.03}, "HSE06-D3(BJ)": {"highest_filled": -6.71, "lowest_empty": -4.89}}, "dipole_e_Å": 0.11}, {"state": "the path's start", "is": "a minimum", "energy_eV": 0.01, "lengths_Å": {"H167–C182": 3.21, "Zn180–O160": 3.35, "O160–H167": 0.99, "Zn180–C182": 1.94}}, {"state": "the saddle", "is": "a saddle", "energy_eV": 0.75, "lengths_Å": {"H167–C182": 1.43, "Zn180–O160": 2.72, "O160–H167": 1.23, "Zn180–C182": 2.09}, "angles_deg": {"O160–H167–C182": 167, "Zn180–C182–H167": 65, "H167–O160–Zn180": 41, "C182–Zn180–O160": 65}, "imaginary_wavenumber_per_cm": 1153, "bonded_neighbours_Å": {"O160": "H167 1.23, Sn145 2.04, Sn150 2.07", "H167": "O160 1.23", "Zn180": "O173 1.94, O170 2.20, O161 2.20, C182 2.09", "C182": "H187 1.09, H186 1.11, C181 1.53, Zn180 2.09"}, "bader_charges_e": {"O160": -1.27, "H167": 0.46, "Zn180": 1.26, "C182": -0.37}, "gap_eV": {"r²SCAN+rVV10": 1.61, "HSE06-D3(BJ)": 2.38}, "dipole_e_Å": 0.34, "other_bonds_since_the_reactants": "O170–Zn180 formed"}, {"state": "the path's end", "is": "a minimum", "energy_eV": -0.03, "lengths_Å": {"H167–C182": 1.1, "Zn180–O160": 2.21, "O160–H167": 2.58, "Zn180–C182": 2.52}, "bonded_neighbours_Å": {"O160": "Sn150 2.04, Sn145 2.05, Zn180 2.21", "H167": "C182 1.10", "Zn180": "O173 2.03, O170 2.06, O161 2.15, O160 2.21, O138 2.22", "C182": "H187 1.09, H186 1.10, H167 1.10, C181 1.52"}, "bader_charges_e": {"O160": -1.28, "H167": -0.01, "Zn180": 1.37, "C182": -0.01}, "gap_eV": {"r²SCAN+rVV10": 2.24, "HSE06-D3(BJ)": 3.33}, "dipole_e_Å": 0.47, "other_bonds_since_the_reactants": "O138–Zn180 and O170–Zn180 formed"}, {"state": "the surface after the step", "is": "a minimum", "lengths_Å": {"Zn180–O160": 2.15}, "stiff_vibrations_per_cm": [3706], "bonded_neighbours_Å": {"O160": "Sn150 2.04, Sn145 2.06, Zn180 2.15", "Zn180": "O173 2.02, O170 2.04, O161 2.13, O160 2.15, O138 2.17"}, "bader_charges_e": {"O160": -1.28, "Zn180": 1.37}, "gap_eV": {"r²SCAN+rVV10": 2.23, "HSE06-D3(BJ)": 3.34}, "band_edges_from_the_vacuum_eV": {"r²SCAN+rVV10": {"highest_filled": -7.08, "lowest_empty": -4.85}, "HSE06-D3(BJ)": {"highest_filled": -7.95, "lowest_empty": -4.61}}, "dipole_e_Å": 0.26, "other_bonds_since_the_reactants": "O138–Zn180 and O170–Zn180 formed"}, {"state": "the leaving gas", "is": "a molecule of C₂H₆", "lengths_Å": {"H167–C182": 1.09}, "bonded_neighbours_Å": {"H167": "C182 1.09", "C182": "H186 1.09, H187 1.09, H167 1.09, C181 1.52"}, "bader_charges_e": {"H167": -0.02, "C182": 0.06}, "homo_lumo_gap_eV": {"r²SCAN+rVV10": 8.37, "HSE06-D3(BJ)": 8.77}}]}, "structures": {"about": "Positions in Å of the reacting groups and the atoms that hold them, with the vacuum along +z. The slab is periodic in its plane, so two bonded atoms may be printed a cell apart. The minima and saddles are r²SCAN+rVV10's.", "the path's start": "O138 2.44 -0.73 18.39; Sn145 3.90 2.79 18.43; Sn150 1.25 0.95 18.45; O160 2.67 1.76 19.81; O161 0.05 -0.05 19.76; H167 3.19 1.05 20.26; O170 4.34 -0.39 20.49; O173 1.60 -2.54 20.54; Zn180 1.08 -0.80 21.28; C181 0.47 1.61 22.70; C182 1.35 0.36 22.80; H183 0.64 2.30 23.54; H184 0.65 2.16 21.78; H185 -0.60 1.35 22.71; H186 1.16 -0.19 23.73; H187 2.41 0.64 22.83", "the saddle": "O138 2.45 -0.75 18.48; Sn145 3.88 2.76 18.49; Sn150 1.23 1.01 18.41; O160 2.59 1.80 19.75; O161 0.15 -0.06 19.77; H167 2.44 1.25 20.84; O170 4.20 -0.81 20.55; O173 1.77 -2.57 20.54; Zn180 2.02 -0.66 20.76; C181 0.95 1.90 22.38; C182 2.07 0.88 22.17; H183 0.75 2.08 23.43; H184 1.22 2.85 21.91; H185 0.03 1.56 21.90; H186 1.87 -0.01 22.80; H187 3.04 1.23 22.56", "the path's end": "O138 2.46 -0.74 18.36; Sn145 3.84 2.72 18.55; Sn150 1.22 1.05 18.35; O160 2.58 1.64 19.75; O161 0.19 -0.02 19.75; H167 2.47 0.87 22.20; O170 4.19 -0.72 20.55; O173 1.83 -2.39 20.53; Zn180 2.15 -0.39 20.54; C181 0.60 1.89 22.56; C182 1.52 0.69 22.73; H183 -0.30 1.77 23.15; H184 1.10 2.81 22.87; H185 0.31 2.01 21.51; H186 1.01 -0.23 22.39; H187 1.80 0.49 23.76"}, "run_times": ["search for the lowest product with the learned potential PET-MAD and D3(BJ), 2 runs (187 to 195 atoms): 573 to 1,006 s each on 16 vCPUs (AMD EPYC, Intel Xeon).", "first guesses at the step's saddles with the learned potential PET-MAD and D3(BJ), 2 runs (187 to 195 atoms): 596 to 1,157 s each on 16 vCPUs (AMD EPYC).", "relaxations with a learned potential, and not DFT, 2 runs (179 to 187 atoms): 11 to 64 s each on one shared H100.", "checks of the proposed structures with the learned potential PET-MAD and D3(BJ), 3 runs (187 to 195 atoms): 55 to 226 s each on 8 vCPUs (AMD EPYC).", "r²SCAN+rVV10 relaxation in our DFT code, with the learned potential PET-MAD choosing the steps, 9 runs (179 to 187 atoms): 51 to 221 s each on 16 vCPUs (AMD EPYC, Intel Xeon).", "r²SCAN+rVV10 single point in our DFT code, with a search for lower electronic states, 13 runs (179 to 187 atoms): 71 to 470 s each on 16 vCPUs (AMD EPYC, AMD EPYC 9R45, Intel Xeon, Intel Xeon 6975P-C).", "r²SCAN+rVV10 relaxation of a molecule in our DFT code, with the learned potential PET-MAD choosing the steps, 3 runs (8 to 15 atoms): 23 to 56 s each on 8 vCPUs (AMD EPYC, Intel Xeon).", "r²SCAN+rVV10 single point of a molecule in our DFT code, with a search for lower electronic states, 4 runs (8 to 15 atoms): 26 to 77 s each on 8 vCPUs (AMD EPYC, Intel Xeon).", "search for the step's paths with the learned potential PET-MAD and D3(BJ) (187 atoms): 5,101 s on 16 vCPUs (Intel Xeon).", "searches for saddles and their ends with a learned potential, and not DFT, 3 runs (187 atoms): 37 to 230 s each on one shared H100.", "r²SCAN+rVV10 search for saddles and their ends in our DFT code, with the learned potential PET-MAD choosing the steps (187 atoms): 2,149 s on 16 vCPUs (AMD EPYC).", "rev-vdW-DF2 single point of a molecule in our DFT code, with a search for lower electronic states (8 atoms): 22 s on 8 vCPUs (Intel Xeon).", "RPBE single point of a molecule in our DFT code, with a search for lower electronic states (8 atoms): 13 s on 8 vCPUs (AMD EPYC).", "HSE06-D3(BJ) single point of a molecule in our DFT code, with a search for lower electronic states (8 atoms): 21 s on 8 vCPUs (AMD EPYC).", "rev-vdW-DF2 single point in our DFT code, with a search for lower electronic states (187 atoms): 132 s on 16 vCPUs (Intel Xeon).", "RPBE single point in our DFT code, with a search for lower electronic states (187 atoms): 65 s on 16 vCPUs (AMD EPYC).", "HSE06-D3(BJ) single point in our DFT code, with a search for lower electronic states (187 atoms): 21 s on one H100.", "rev-vdW-DF2 single points on 3 structures in our DFT code, with a search for lower electronic states (187 atoms): 211 s on 16 vCPUs (AMD EPYC).", "RPBE single points on 3 structures in our DFT code, with a search for lower electronic states (187 atoms): 299 s on 16 vCPUs (AMD EPYC).", "HSE06-D3(BJ) single points on 3 structures in our DFT code, with a search for lower electronic states (187 atoms): 60 s on one H100.", "r²SCAN+rVV10 single points on 3 structures in our DFT code, with a search for lower electronic states (187 atoms): 1,228 s on 16 vCPUs (Intel Xeon).", "r²SCAN+rVV10 force constants by finite differences in our DFT code, 4 runs (179 to 187 atoms): 909 to 3,085 s each on 16 vCPUs (AMD EPYC, Intel Xeon).", "r²SCAN+rVV10 force constants by finite differences in our DFT code (8 atoms): 139 s on 8 vCPUs (AMD EPYC)."]}